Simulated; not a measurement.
{"formula": "Rh2NiSi", "space_group": "Fm-3m", "property": "optical response and colour of a metal", "method": {"name": "r²SCAN", "program": "dft", "known_error": "In our tests on 21 metals, its reflectance near 633 nm missed the measured one by 4 percentage points in the median, but by 19 to 28 in copper, TiN and AuAl₂, and in an earlier test by 38 in VN."}, "notes": ["The spectrum is that of independent particles, without local fields or spin–orbit coupling. The free electrons' damping isn't calculated, but taken as 0.1 eV. The transitions between bands are smeared by 0.1 eV, and their lifetimes, which would smooth peaks and dips, are left out.", "A reflectance is a flat surface's at normal incidence, and the colour is that of its mirror reflection in daylight. They and ε are means over polarisations. The film is free-standing and has that mean ε, and the sunlight is AM1.5G. The sphere is far smaller than the wavelength, and a value for a range is a mean over photon energy.", "These are the figures of the magnetic order that is given, and can change much with that order. The plasma energy and colour can be far off if the moments are false. Its magnetic order, with its orbitals, has less symmetry than the structure, and so adds to any difference between polarisations. Domains, or warmth, would average that part out.", "The lowest plasmon is taken as the first energy at which ε₁ rises through zero with an ε₂ under 2, or under 5 if that zero is sharp. The strongest peak of energy loss can lie far higher. Over 8 eV ε₁ often grazes zero, so the plasmon can be many eV wide, and another zero could have counted. Its energy hasn't been tested against measurement.", "The remaining notes are on the crystal's structure and ground state.", "r²SCAN can give a metal moments that are too large, or that the real one lacks, and can choose the wrong order."], "caution": "The crystal's structure or ground state is in some doubt; see the notes after the results.", "structure": {"cell": {"a": 5.837}, "sites": [["Rh", "8c", 0.25, 0.25, 0.25], ["Ni", "4a", 0, 0, 0], ["Si", "4b", 0.5, 0.5, 0.5]], "relaxed_in": "r²SCAN", "starting_structure": "a calculated one from the Alexandria database"}, "values": {"unscreened_plasma_energy_of_free_electrons_eV": 1.91, "polarisation_of_plasmon_and_onset": "in the direction in which the crystal conducts best", "lowest_plasmon_eV": 19.19, "interband_onset_eV": null, "reflectance_percent": {"450 nm": 54, "550 nm": 55, "633 nm": 55, "650 nm": 55}, "permittivity_at_633_nm": {"ε1": 3.9, "ε2": 25}, "interband_ε2": {"0.5 eV": 57, "0.75 eV": 39, "1 eV": 41, "1.25 eV": 36, "1.5 eV": 30, "2 eV": 25, "3 eV": 15, "5 eV": 6.4}, "colour_CIELAB": {"L*": 79, "a*": -1, "b*": 1, "C*": 2}, "sunlight_absorbed_by_an_opaque_piece_percent": 42, "daylight_through_a_10_nm_film_percent": 19, "width_of_hyperbolic_range_eV": null, "absorption_of_a_small_sphere_in_water_um2_per_um3": {"400 to 700 nm": 13, "700 to 1350 nm": 4.2}, "mean_interband_ε2_from_800_to_2500_nm": 38}, "ground_state": {"method": "r²SCAN", "program": "dft", "energy_above_hull_meV_per_atom": 56, "magnetic_order": "antiferromagnetic"}, "notes_on_the_results": {"notes": ["The free electrons' plasma energy is 1.91 eV (2.0 at 39° from a, 2.0 at 37° from c and 1.7 at 55° from c). The plasmon is given for light polarised in the direction in which the crystal conducts best. That polarisation's ε₁ first rises through zero at 0.11 eV, but with an ε₂ of 243 that is too damped to count as a plasmon. The lowest zero that is sharp, or has little loss, is the plasmon at 19.19 eV.", "Up to 8 eV, the mean ε₂ of the transitions between bands has a local peak of 9.8 at 6.2 eV. For light polarised in the direction in which the crystal conducts best, the ε₂ of the transitions between bands is already over 1 at 0.3 eV, the lowest energy that is looked at, so no onset is given. A clear window, in which it stays under 1 just above the plasmon, is looked for only where the plasmon lies under 5 eV.", "At 633 nm, depending on the polarisation, the reflectance runs from 54 to 56%, a contrast of 2 points.", "The absorption of a small sphere of it in water has no strong, clear peak between 0.5 and 5 eV, but rises to 67 μm² per μm³ by 5 eV. The sphere's plasmon needs ε₁ near −3.5 and a small ε₂.", "From 1.09 eV to 1.74 eV, ε₁ is negative for one polarisation and positive for another, and that is the widest of several such stretches. But to count as hyperbolic it has to be larger in size than ε₂ in both, and no such range is 0.05 eV wide. Within that stretch it comes nearest at 1.56 eV, where ε is −4.3 + 26i at 55° from a and 5.2 + 28i at 35° from c.", "The order of its spins splits polarisations that the structure makes alike, so its contrast between polarisations and any hyperbolic range may owe something to that order, and aren't given as values.", "The remaining notes are on the crystal's structure and ground state.", "In its magnetic order, a distortion strains the crystal by up to 1.0% and shifts atoms by up to 0.07 Å, which is averaged out in the structure that is given."]}, "run_times": {"this_property": ["r²SCAN single point with independent-particle optics (16 atoms, 1,024 k-points, 237 bands, k·p interpolation between the k-points, spin-polarised): 2.5 min on 16 vCPUs (AMD EPYC)."]}}